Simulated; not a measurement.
{"formula": "Sc5PtAu2", "space_group": "Pbam", "property": "orbital make-up of the electronic states", "method": {"name": "r²SCAN, with Löwdin's projections of the states", "program": "our DFT code", "known_error": "In our tests on 61 crystals, our DFT code and VASP agreed within 0.05 eV on a centre and 1 point on a share nine times in ten, but another choice of orbitals often changes a share by 10 to 60% of itself, and typically moves a centre by 0.1 eV, or by 0.3 for an early metal's d and 0.7 for a metal's p."}, "notes": ["Our DFT code projects the states on free atoms' orbitals, made orthogonal by Löwdin's method, and our own script averages over energy, so counts and shares are approximate.", "A shell's centre is the mean energy of the middle 80% of its filled states, over all its element's atoms, and its marks are the means around their 10% and 90% points. Its count includes its share of the bonds, so a formally empty shell has one too.", "Energies are from the Fermi level, and states are counted down to −12 eV, or −17 for Sc 3d. A shell may have gaps between its marks, so its centre is a mean and needn't be a level. Weight in a distant band can pull a mark far out, and the centre too.", "Densities of states are of both spins, and are converged to about 5%, except beside narrow peaks and in dips. Those at the Fermi level are averaged over about 0.1 eV, so beside a steep edge they take in its tail.", "The rest of the states lies in shells that aren't named, such as most elements' outer s, or in no orbital, as between the atoms. Most metals' empty p shells aren't projected on, so their neighbours' counts and shares take in part of that weight.", "The d shell of Sc is wide enough to take in part of the neighbours' states, so its weight in the filled states and at the Fermi level can be too high.", "These states are calculated without spin–orbit coupling, which would split Au 5d and Pt 5d."], "values": {"filled_shells": {"Sc 3d": {"electrons_per_atom": 1.9, "centre_eV": -1.94, "lower_mark_eV": -5.1, "upper_mark_eV": -0.2}, "Pt 5d": {"electrons_per_atom": 8.9, "centre_eV": -4.09, "lower_mark_eV": -4.7, "upper_mark_eV": -3.6}, "Au 5d": {"electrons_per_atom": 9.5, "centre_eV": -5.22, "lower_mark_eV": -5.7, "upper_mark_eV": -4.5}}, "states_at_the_fermi_level_per_eV_per_atom": 0.76, "mean_states_per_eV_per_atom_in_ranges_from_the_fermi_level": {"−1.5 to 0 eV": 0.66, "−0.3 to 0 eV": 0.78, "0 to 0.3 eV": 0.6, "0 to 1.5 eV": 1.13}, "shares_at_the_fermi_level_percent": {"Sc 3d": 73, "Au 5d": 3, "Pt 5d": 1, "the rest": 23}, "states_at_the_fermi_level_per_eV_per_atom_of_its_element": {"Sc 3d": 0.89, "Pt 5d": 0.064, "Au 5d": 0.084}}, "structure": {"cell": {"a": 6.385, "b": 11.051, "c": 4.645}, "sites": [["Sc", "2a", 0, 0, 0], ["Sc", "4g", 0.1533, 0.2839, 0], ["Sc", "4h", 0.1711, 0.597, 0.5], ["Pt", "2c", 0, 0.5, 0], ["Au", "4h", 0.0823, 0.8477, 0.5]], "relaxed_in": "r²SCAN", "starting_structure": "a calculated one from the Alexandria database"}, "ground_state": {"method": "r²SCAN", "program": "our DFT code", "energy_above_hull_meV_per_atom": 32, "magnetic_order": "none"}, "notes_on_the_results": {"notes": ["Within 1.5 eV of the Fermi level the density of states, per eV and atom and averaged over about 0.1 eV, is highest (1.82) at +0.75 eV. Within 1.5 eV of the Fermi level it is lowest (0.35) at −1.10 eV."]}, "run_times": {"this_property": ["Our DFT code, r²SCAN single point with density of states (16 atoms, 192 k-points, 924-point k-mesh for the density of states): 44 s on 16 vCPUs (AMD EPYC)."]}}